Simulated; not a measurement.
{"formula": "BaGdI4", "space_group": "C2/c", "property": "Bader charges", "method": {"name": "r²SCAN+rVV10, with Bader's analysis of the density", "program": "our DFT code", "known_error": "In our tests on over 100 crystals, our DFT code's and VASP's mean charges of an element differed by 0.01 e in the median, and by about 0.3 e at most, in perchlorates, where our DFT code's match a calculation with all the electrons."}, "notes": ["A Bader charge is not an oxidation state: in a salt it's usually smaller, and in an alloy it also counts how the atoms share the space.", "Our own script averages the atoms' charges, and gives any maximum of the density on a bond between two like atoms of a non-metal or metalloid to those atoms.", "The values leave out spin–orbit coupling.", "The remaining notes are on the crystal's structure and ground state.", "The ground state's band edges weren't searched for again with spin–orbit coupling, so its gap with that may be too wide. The ground state's two gaps alone don't show whether spin–orbit coupling has inverted the bands.", "With spin–orbit coupling a gap in r²SCAN+rVV10 is usually too narrow, unless the bands are inverted, so it needn't be nearer the real one than the gap without.", "r²SCAN+rVV10 can choose the wrong magnetic order, or give one to a crystal that really has none."], "caution": "The crystal's structure or ground state is in some doubt; see the notes after the results.", "values": {"mean_charges_e": {"Ba": 1.51, "Gd": 1.41, "I": -0.73}, "mean_basin_volumes_Å3": {"Ba": 28.6, "Gd": 20.3, "I": 45.9}}, "structure": {"cell": {"a": 10.181, "b": 14.952, "c": 7.169, "beta": 121.02}, "sites": [["Ba", "4e", 0, 0.1345, 0.25], ["Gd", "4e", 0, 0.4981, 0.25], ["I", "8f", 0.1145, 0.3274, 0.5871], ["I", "8f", 0.2087, 0.065, 0.7906]], "relaxed_in": "r²SCAN+rVV10", "starting_structure": "a calculated one from the Alexandria database"}, "ground_state": {"method": "r²SCAN+rVV10", "program": "our DFT code", "energy_above_hull_meV_per_atom": 57, "magnetic_order": "antiferromagnetic"}, "notes_on_the_results": {"notes": ["The remaining notes are on the crystal's structure and ground state.", "In r²SCAN+rVV10, a gap as narrow as this crystal's is often half the real one, or less."]}, "run_times": {"this_property": ["Our DFT code, r²SCAN+rVV10 single point with Bader charges (24 atoms, 48 k-points, spin-polarised): 6.3 min on 16 vCPUs (Intel Xeon)."]}}